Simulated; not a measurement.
{"formula": "C17H12Cl2N2O2Pb", "space_group": "P-1", "property": "electric field gradients and quadrupole couplings", "method": {"name": "r²SCAN+rVV10", "program": "dft", "known_error": "In our tests on 74 crystals, 83 quadrupole couplings of various elements lay typically 10% from the measured ones, and within 25% four times in five, though small ones can be far off."}, "notes": ["The gradients are for atoms at rest. Vzz is the tensor's principal value of largest size. A coupling is the size of eQVzz/h, for the isotope's tabulated quadrupole moment Q (Stone, IAEA, INDC(NDS)-0833, 2021). A site's number counts its element's sites in the structure's order.", "Spin–orbit coupling is left out, which can move the gradients at and beside Pb. In our tests it moved some heavy elements' by next to nothing, and Bi's in Bi₂Se₃ by over half.", "We haven't compared a gradient at Pb with measurement, so the known error doesn't cover it.", "Our tests had no ²H, and no ¹⁴N in a molecule. Where water or a CH₃, NH₃ or NH₄ group turns, a measured coupling is an average, and can be far smaller.", "The remaining notes are on the crystal's structure and ground state.", "The gap in r²SCAN+rVV10 is typically 20 to 30% too narrow, by our tests."], "caution": "Some of these results are doubtful; see the notes after them.", "structure": {"cell": {"a": 8.143, "b": 9.481, "c": 10.772, "alpha": 96.2, "beta": 90.82, "gamma": 93.34}, "sites": [["N", "2i", 0.0831, 0.2263, 0.3364], ["N", "2i", 0.2801, 0.1698, 0.5304], ["H", "2i", 0.0235, 0.63, 0.7643], ["H", "2i", 0.0605, 0.8701, 0.272], ["H", "2i", 0.1051, 0.0702, 0.9058], ["H", "2i", 0.1496, 0.8135, 0.9263], ["H", "2i", 0.1373, 0.4594, 0.0411], ["H", "2i", 0.1663, 0.8306, 0.4247], ["H", "2i", 0.2346, 0.6647, 0.1917], ["H", "2i", 0.259, 0.4285, 0.8305], ["H", "2i", 0.3441, 0.7874, 0.602], ["H", "2i", 0.4532, 0.8362, 0.1295], ["H", "2i", 0.4262, 0.2396, 0.684], ["H", "2i", 0.4764, 0.992, 0.7363], ["Pb", "2i", 0.2501, 0.4168, 0.4774], ["C", "2i", 0.0069, 0.7422, 0.7603], ["C", "2i", 0.0423, 0.9803, 0.2613], ["C", "2i", 0.0515, 0.9863, 0.8385], ["C", "2i", 0.0769, 0.8448, 0.8501], ["C", "2i", 0.1086, 0.0896, 0.3482], ["C", "2i", 0.2083, 0.0592, 0.4566], ["C", "2i", 0.2318, 0.5354, 1.015], ["C", "2i", 0.2274, 0.9199, 0.4817], ["C", "2i", 0.2862, 0.6506, 0.0993], ["C", "2i", 0.3004, 0.5172, 0.8977], ["C", "2i", 0.3246, 0.8948, 0.5824], ["C", "2i", 0.3722, 0.1454, 0.6287], ["C", "2i", 0.4085, 0.7462, 0.0653], ["C", "2i", 0.3989, 0.0093, 0.6574], ["C", "2i", 0.4233, 0.6124, 0.8604], ["C", "2i", 0.4766, 0.7273, 0.9475], ["C", "2i", 0.5127, 0.4158, 0.2697], ["O", "2i", 0.4344, 0.3155, 0.3157], ["O", "2i", 0.4573, 0.462, 0.6727], ["Cl", "2i", 0.0132, 0.6086, 0.3505], ["Cl", "2i", 0.3646, 0.1496, 0.0802]], "relaxed_in": "r²SCAN+rVV10", "starting_structure": "a measured one from the Crystallography Open Database"}, "values": {"sites": {"N1": {"Vzz_1e21_V_per_m2": -7.31, "asymmetry": 0.14, "isotope": "14N", "quadrupole_coupling_size_MHz": 3.61, "highest_NQR_line_MHz": 2.84}, "N2": {"Vzz_1e21_V_per_m2": -6.97, "asymmetry": 0.1, "isotope": "14N", "quadrupole_coupling_size_MHz": 3.45, "highest_NQR_line_MHz": 2.67}, "H1": {"Vzz_1e21_V_per_m2": 2.66, "asymmetry": 0.07, "isotope": "2H", "quadrupole_coupling_size_MHz": 0.184, "highest_NQR_line_MHz": 0.141}, "H2": {"Vzz_1e21_V_per_m2": 2.79, "asymmetry": 0.08, "isotope": "2H", "quadrupole_coupling_size_MHz": 0.193, "highest_NQR_line_MHz": 0.149}, "H3": {"Vzz_1e21_V_per_m2": 2.82, "asymmetry": 0.04, "isotope": "2H", "quadrupole_coupling_size_MHz": 0.195, "highest_NQR_line_MHz": 0.148}, "H4": {"Vzz_1e21_V_per_m2": 2.85, "asymmetry": 0.06, "isotope": "2H", "quadrupole_coupling_size_MHz": 0.197, "highest_NQR_line_MHz": 0.15}, "H5": {"Vzz_1e21_V_per_m2": 2.89, "asymmetry": 0.06, "isotope": "2H", "quadrupole_coupling_size_MHz": 0.2, "highest_NQR_line_MHz": 0.153}, "H6": {"Vzz_1e21_V_per_m2": 2.72, "asymmetry": 0.08, "isotope": "2H", "quadrupole_coupling_size_MHz": 0.188, "highest_NQR_line_MHz": 0.144}, "H7": {"Vzz_1e21_V_per_m2": 2.78, "asymmetry": 0.05, "isotope": "2H", "quadrupole_coupling_size_MHz": 0.192, "highest_NQR_line_MHz": 0.147}, "H8": {"Vzz_1e21_V_per_m2": 2.83, "asymmetry": 0.05, "isotope": "2H", "quadrupole_coupling_size_MHz": 0.195, "highest_NQR_line_MHz": 0.149}, "H9": {"Vzz_1e21_V_per_m2": 2.85, "asymmetry": 0.04, "isotope": "2H", "quadrupole_coupling_size_MHz": 0.197, "highest_NQR_line_MHz": 0.15}, "H10": {"Vzz_1e21_V_per_m2": 2.96, "asymmetry": 0.07, "isotope": "2H", "quadrupole_coupling_size_MHz": 0.204, "highest_NQR_line_MHz": 0.157}, "H11": {"Vzz_1e21_V_per_m2": 2.65, "asymmetry": 0.08, "isotope": "2H", "quadrupole_coupling_size_MHz": 0.183, "highest_NQR_line_MHz": 0.141}, "H12": {"Vzz_1e21_V_per_m2": 2.85, "asymmetry": 0.06, "isotope": "2H", "quadrupole_coupling_size_MHz": 0.197, "highest_NQR_line_MHz": 0.151}, "Pb": {"Vzz_1e21_V_per_m2": -19.0, "asymmetry": 0.76}, "C1": {"Vzz_1e21_V_per_m2": 3.39, "asymmetry": 0.82}, "C2": {"Vzz_1e21_V_per_m2": 3.09, "asymmetry": 0.18}, "C3": {"Vzz_1e21_V_per_m2": 3.93, "asymmetry": 0.05}, "C4": {"Vzz_1e21_V_per_m2": 3.13, "asymmetry": 0.04}, "C5": {"Vzz_1e21_V_per_m2": 2.49, "asymmetry": 0.73}, "C6": {"Vzz_1e21_V_per_m2": 2.38, "asymmetry": 0.85}, "C7": {"Vzz_1e21_V_per_m2": 2.88, "asymmetry": 0.12}, "C8": {"Vzz_1e21_V_per_m2": 3.3, "asymmetry": 0.23}, "C9": {"Vzz_1e21_V_per_m2": 3.5, "asymmetry": 0.08}, "C10": {"Vzz_1e21_V_per_m2": 3.5, "asymmetry": 0.21}, "C11": {"Vzz_1e21_V_per_m2": 4.11, "asymmetry": 0.01}, "C12": {"Vzz_1e21_V_per_m2": 3.31, "asymmetry": 0.88}, "C13": {"Vzz_1e21_V_per_m2": 2.38, "asymmetry": 0.35}, "C14": {"Vzz_1e21_V_per_m2": 3.15, "asymmetry": 0.09}, "C15": {"Vzz_1e21_V_per_m2": 1.94, "asymmetry": 0.44}, "C16": {"Vzz_1e21_V_per_m2": -3.54, "asymmetry": 0.61}, "C17": {"Vzz_1e21_V_per_m2": 3.54, "asymmetry": 0.2}, "O1": {"Vzz_1e21_V_per_m2": -12.2, "asymmetry": 0.52, "isotope": "17O", "quadrupole_coupling_size_MHz": 7.57, "highest_NQR_line_MHz": 2.17}, "O2": {"Vzz_1e21_V_per_m2": -13.2, "asymmetry": 0.5, "isotope": "17O", "quadrupole_coupling_size_MHz": 8.18, "highest_NQR_line_MHz": 2.35}, "Cl1": {"Vzz_1e21_V_per_m2": 3.58, "asymmetry": 0.92, "Vzz_axis": "towards a neighbouring H", "isotope": "35Cl", "quadrupole_coupling_size_MHz": 7.08, "highest_NQR_line_MHz": 4.0}, "Cl2": {"Vzz_1e21_V_per_m2": 35.6, "asymmetry": 0.23, "Vzz_axis": "towards a neighbouring C", "isotope": "35Cl", "quadrupole_coupling_size_MHz": 70.4, "highest_NQR_line_MHz": 35.5}}}, "ground_state": {"method": "r²SCAN+rVV10", "program": "dft", "energy_above_hull_meV_per_atom": 235, "magnetic_order": "none"}, "notes_on_the_results": {"notes": ["By Löwdin's projections, Cl1's p orbital along the axis of Vzz holds 1.81 electrons, and the two across it 1.89 each on average; Cl2's p orbital along the axis of Vzz holds 1.28 electrons, and the two across it 1.93 each on average. These counts move charge from anions to cations, so they compare only between sites with like neighbours, and to about 0.03 electron. In our tests such counts followed large changes of a gradient, but not always those of about 10%.", "Where the asymmetry is near 1, Vzz's sign and axis say little."]}, "run_times": {"this_property": ["r²SCAN+rVV10 single point with electric field gradients (72 atoms, 48 k-points): 43 s on 16 vCPUs (AMD EPYC).", "r²SCAN+rVV10 single point (72 atoms, 48 k-points): 62 s on 16 vCPUs (AMD EPYC).", "Together these used 28 vCPU-minutes."]}}